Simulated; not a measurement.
{"formula": "AgAlTe2", "space_group": "I-42d", "property": "lattice thermal conductivity", "of": {"temperature_K": 300}, "method": {"name": "the phonons' Boltzmann equation with three-phonon, four-phonon and isotope scattering, and wave-like tunnelling between branches, on forces from r²SCAN+rVV10", "program": "The DFT code, phono3py 4.13 and FourPhonon 1.3, with our own scripts for the force constants", "known_error": "In our test of r²SCAN near 300 K on 44 crystals that are bonded in three dimensions, it lay typically 13% above single crystals' measured values and 50% above polycrystals', and one in ten was off by a factor of 2."}, "notes": ["The conductivity is a mean over directions, for the perfect lattice as it is at 0 K, whether or not that survives to this temperature.", "The force constants were fitted to the forces in 140 randomly displaced supercells, with Born charges found by perturbation theory with r²SCAN.", "The strongest bonds set the cubic forces' share, which says little of a loosely held atom.", "The carriers' medians are weighted by the heat that each mode carries, and that of the free path needn't be the product of the other two. These medians follow whichever modes still carry the heat, so more scattering can raise them.", "Branches are counted from the lowest at each wavevector.", "The phonons' mesh has 1,210 wavevectors, and a listed mode's share of the heat is that of all its equivalent wavevectors together. The modes nearest Γ also stand for the longer waves that the mesh misses, so their shares, and those of the lowest frequencies, depend on the mesh. The four-phonon rates are sampled at random, so the lifetime and share of a mode that is scattered mostly that way can be far off.", "Tunnelling between branches is in the conductivity, and is left out of the shares of the heat and of the medians. Tunnelling isn't calculated again for any figure in grains, with one isotope or without four-phonon scattering.", "The grains' walls are taken to scatter every phonon.", "Wavevectors q are in the reciprocal axes of the conventional cell.", "The values leave out spin–orbit coupling.", "The remaining notes are on the crystal's structure and ground state.", "r²SCAN+rVV10 puts Cu's and Ag's filled d levels too high, so such a compound's gap is typically 0.6 to 1.1 eV too narrow, and can close.", "With spin–orbit coupling a gap in r²SCAN+rVV10 is usually too narrow, so it needn't be nearer the real one than the gap without."], "values": {"conductivity_W_per_m_K": 1.5, "conductivity_by_axis_W_per_m_K": {"a": 1.6, "b": 1.6, "c": 1.4}, "isotopically_pure_conductivity_W_per_m_K": 1.5, "conductivity_in_100_nm_grains_W_per_m_K": 0.95, "lattice_thermal_diffusivity_mm2_per_s": 1.2, "isochoric_heat_capacity_MJ_per_m3_K": 1.29, "heat_carriers": {"median_free_path_nm": 48, "median_speed_km_per_s": 1.6, "median_lifetime_ps": 26, "percent_of_heat_capacity_that_carries_half_the_heat": 0.53}, "frequency_below_which_heat_is_carried_cm-1": {"50%": 21, "90%": 82}, "percent_of_heat_by_frequency_cm-1": {"0 to 20": 49, "20 to 40": 24, "40 to 60": 12, "60 to 80": 5, "80 to 100": 5, "100 to 120": 2, "over 120": 4}, "percent_of_heat_by_branch": {"1": 32, "2": 22, "3": 13, "4": 3, "5": 11, "6": 4, "7 to 24": 16}, "modes_that_carry_the_most_heat": [{"branch": 1, "at": "q = (1/11, 0, 0)", "equivalent_wavevectors": 4, "frequency_cm-1": 9, "speed_km_per_s": 1.8, "lifetime_ps": 270, "percent_of_heat": 6.1}, {"branch": 3, "at": "q = (1/11, 0, 0)", "equivalent_wavevectors": 4, "frequency_cm-1": 17, "speed_km_per_s": 3.5, "lifetime_ps": 57, "percent_of_heat": 4.6}, {"branch": 2, "at": "q = (1/11, 0, 0)", "equivalent_wavevectors": 4, "frequency_cm-1": 10, "speed_km_per_s": 1.9, "lifetime_ps": 170, "percent_of_heat": 4.5}, {"branch": 1, "at": "q = (1/11, 0, 1/5)", "equivalent_wavevectors": 8, "frequency_cm-1": 10, "speed_km_per_s": 1.3, "lifetime_ps": 180, "percent_of_heat": 4.3}, {"branch": 3, "at": "q = (0, 0, 1/5)", "equivalent_wavevectors": 2, "frequency_cm-1": 18, "speed_km_per_s": 3.2, "lifetime_ps": 88, "percent_of_heat": 3.8}, {"branch": 2, "at": "q = (1/11, 0, 1/5)", "equivalent_wavevectors": 8, "frequency_cm-1": 15, "speed_km_per_s": 1.9, "lifetime_ps": 61, "percent_of_heat": 2.9}, {"branch": 1, "at": "q = (1/11, 1/11, 1/5)", "equivalent_wavevectors": 8, "frequency_cm-1": 13, "speed_km_per_s": 1.4, "lifetime_ps": 120, "percent_of_heat": 2.6}, {"branch": 1, "at": "q = (1/11, 1/11, 0)", "equivalent_wavevectors": 4, "frequency_cm-1": 10, "speed_km_per_s": 1.4, "lifetime_ps": 190, "percent_of_heat": 2.3}], "heat_capacity_weighted_anharmonic_linewidth_percent_of_frequency": 2.7, "cubic_forces_at_classical_thermal_displacements_percent_of_harmonic": 22, "four_phonon_percent_of_heat_carrying_phonons_scattering": 26, "tunnelling_percent_of_conductivity": 6}, "structure": {"cell": {"a": 6.346, "c": 12.017}, "sites": [["Ag", "4a", 0, 0, 0], ["Al", "4b", 0, 0, 0.5], ["Te", "8d", 0.2708, 0.25, 0.125]], "relaxed_in": "r²SCAN+rVV10", "starting_structure": "a measured one from the Crystallography Open Database"}, "ground_state": {"method": "r²SCAN+rVV10", "program": "dft", "energy_above_hull_meV_per_atom": 0, "magnetic_order": "none"}, "notes_on_the_results": {"notes": ["The conductivity would be 40% higher without four-phonon scattering, and unchanged in the relaxation-time approximation.", "Our own correction for the longest sound waves, which phono3py's mesh samples poorly, gives 15% of the conductivity.", "A separate calculation of its harmonic spectrum, by frozen waves, found no imaginary mode at its own wavevectors."]}, "run_times": {"this_property": ["Drawing of randomly displaced supercells: 1 s on 4 vCPUs (Intel Xeon).", "r²SCAN+rVV10 single point, 128 runs: from 11 s (24 atoms, 12 k-points) to 88 s (40 atoms, 16 k-points) on 16 vCPUs, summing to 77 min.", "r²SCAN+rVV10 single point, 16 runs (24 atoms, 9 k-points): 33 to 39 s each on 4 vCPUs (AMD EPYC), summing to 9.7 min.", "r²SCAN DFPT permittivity and Born charges with their ground state (8 atoms, 75 k-points, 768-point k-mesh for the field's response in a reduced basis): 4.2 min on 16 vCPUs (AMD EPYC).", "phono3py and FourPhonon, phonon Boltzmann transport with three-phonon scattering and randomly sampled four-phonon processes, after a fit of force constants to given forces (8 atoms, 1,210 three-phonon q-points): 3.0 min on 16 vCPUs (AMD EPYC).", "Together these used 23 vCPU-hours."]}}